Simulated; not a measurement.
{"material": "P6₃/mmc Zr(10-11) on Pmmn Ag₃Sn(001)", "family": "joints between two conductors", "design": {"substrate": "Ag3Sn", "film": "Zr", "fit": 1}, "method": "One abrupt interface between two stoichiometric slabs in vacuum, at 0 K, with the film strained to the substrate. Indices are on the axes of each space group's standard setting. Each crystal was relaxed beforehand in r²SCAN+rVV10 in VASP. The learned potential PET-MAD ranked its faces and endings, and with D3 chose the arrangement, and but for magnetic metals and some other magnets set the film's thinning and inner displacements and each slab's far face, which DFT holds as they are. r²SCAN+rVV10 in our DFT code (PAW, 480 eV, dipole correction) relaxed up to 6 Å on each side of the interface, and the same atoms of each slab alone, for up to three pairs of endings. The values are those of the pair with the highest work of separation less the cost of its two cuts, which is the potential's less what the bare slabs gain in DFT.", "check_against_measurements": {"summary": "The works were compared with published values for 30 pairs. The 6 pairs of solid elements, whose values rest on estimated surface energies, were 0.27 J/m² off (root mean square), but the 24 of a metal on a carbide, nitride or boride, mostly measured as liquid drops and then raised by 28% (the median by which the solid metals' calculated surface energies exceed their liquids' measured surface tensions), were 1.3 J/m² too high on average, and their differences hardly beat predicting none (1.15 against 1.26 J/m²). The work functions of 41 faces, nearly all of elements, were 0.31 eV off, and 0.11 eV too low on average. Works between other compounds, and the distance, are unchecked. About a fifth of the library was added after this comparison: most of its magnets, ordered alloys and semimetals, every crystal of over 24 atoms, and those with Pr, Nd or a noble gas.", "properties": {"work of separation": {"bar": "missed, with an error in a change of 1.18 J/m², against a bar of 0.45 and 1.44 for predicting no change", "least_change_taken_as_resolved": "1.45 J/m²"}, "contact potential": {"bar": "missed, with an error in a change of 0.41 eV, against a bar of 0.30 and 0.82 for predicting no change", "least_change_taken_as_resolved": "0.45 eV"}}}, "warnings": ["Nothing tests how far the two crystals would react in time, or whether this interface could be grown. Other faces, endings or oxygen contents can give very different values."], "substrate": {"formula": "Ag3Sn", "space_group": "Pmmn", "lattice_lengths_A": [4.764, 6.022, 5.165], "face": "(001)", "cells_in_the_ending": 1, "outer_planes_before_relaxing": "AgSn, Ag₂ at 0.9 Å, Ag₂ at 2.6 Å", "on_the_relaxed_bare_face": "each element's outermost atom lies at a depth of 0.0 Å for Sn and 0.3 Å for Ag", "bare_work_function_eV": 4.37}, "film": {"formula": "Zr", "space_group": "P6_3/mmc", "lattice_lengths_A": [3.236, 3.236, 5.14], "face": "(10-11)", "cells_in_the_ending": 1, "outer_planes_before_relaxing": "Zr, Zr at 0.4 Å, Zr at 2.5 Å, Zr at 2.9 Å", "note": "The lattice lengths are the unstrained crystal's, and the bare levels the strained film's.", "bare_work_function_eV": 3.9}, "fit": "3 cells of Zr(10-11) on 2 of Ag₃Sn(001), with [01-1-1] along [110], in 57.4 Å² and 78 atoms; the film is strained by +2.9% and −1.9% in the plane and −0.7% along its normal", "values": {"work_of_separation_J_per_m2": 2.9, "shortest_distance_across_A": 2.94, "contact_potential_eV": -0.47}, "standard_errors": {}, "definitions": {"work_of_separation_J_per_m2": "The energy to part the interface into two relaxed slabs, with the film still strained.", "shortest_distance_across_A": "The shortest distance between an atom of the substrate and one of the film.", "contact_potential_eV": "The film's work function less the substrate's, on the bare faces that join."}, "search": ["the learned potential PET-MAD, with D3's dispersion, relaxed 32 placings, and has a work of separation of 2.97 J/m² for this one", "Ag₃Sn ends, before relaxing and in one cell of its face, in AgSn, Ag₂ at 0.9 Å, Ag₂ at 2.6 Å", "Zr ends, before relaxing and in one cell of its face, in Zr, Zr at 0.4 Å, Zr at 2.5 Å, Zr at 2.9 Å"], "other_endings": [], "bonding": "shortest distance across 2.94 Å (Zr–Ag, the film's atom first); contacts within 1.17 times their covalent radii and 0.7 Å of both atoms' shortest: Zr–Ag 26.1 per nm² at 2.94–3.65 Å, Zr–Sn 13.9 per nm² at 2.96–3.47 Å", "structure": {"cell_A": [[4.764, 6.022, 0.0], [-4.764, 6.022, 0.0], [0.0, 0.0, 40.32]], "symbols": "Sn Ag Ag Ag Ag Ag Ag Sn Sn Ag Ag Ag Ag Ag Ag Sn Sn Ag Ag Ag Ag Ag Ag Sn Sn Ag Ag Ag Ag Ag Ag Sn Sn Ag Ag Ag Ag Ag Ag Sn Sn Ag Ag Ag Ag Ag Ag Sn Zr Zr Zr Zr Zr Zr Zr Zr Zr Zr Zr Zr Zr Zr Zr Zr Zr Zr Zr Zr Zr Zr Zr Zr Zr Zr Zr Zr Zr Zr", "substrate_atoms": 48, "positions_from_the_learned_potential_A": [[-2.38, 6.02, 7.27], [-2.38, 9.03, 7.51], [0.0, 1.47, 8.15], [0.0, 4.55, 8.15], [-2.38, 7.5, 9.9], [2.38, 4.54, 9.9], [4.76, 6.02, 10.7], [-0.0, 3.01, 10.76], [-2.38, 6.02, 12.48], [2.38, 3.01, 12.51], [-0.0, 1.5, 13.35], [-0.0, 4.52, 13.35], [-2.38, 7.53, 15.04], [2.38, 4.52, 15.04], [0.0, 0.0, 15.89], [0.0, 3.01, 15.91], [-2.38, 6.05, 17.56], [2.38, 3.05, 17.63], [-0.07, 1.49, 18.52], [0.06, 4.52, 18.53], [-2.38, 7.55, 20.03], [2.38, 4.32, 20.52], [-4.46, 6.07, 21.18], [-0.17, 2.97, 20.94], [2.38, 6.02, 7.27], [-2.38, 3.01, 7.51], [0.0, 7.49, 8.15], [0.0, 10.57, 8.15], [2.38, 7.5, 9.9], [-2.38, 4.54, 9.9], [-0.0, 6.02, 10.7], [-0.0, 9.03, 10.76], [2.38, 6.02, 12.48], [-2.38, 3.01, 12.51], [0.0, 7.53, 13.35], [0.0, 10.54, 13.35], [2.38, 7.53, 15.04], [-2.38, 4.52, 15.04], [0.0, 6.02, 15.89], [-0.0, 9.03, 15.91], [2.38, 6.02, 17.78], [2.38, 9.0, 17.65], [0.06, 7.51, 18.51], [-0.06, 10.54, 18.53], [2.39, 7.08, 20.95], [-2.38, 4.61, 19.97], [-0.29, 6.07, 21.17], [0.17, 8.99, 20.94], [0.82, 1.2, 33.05], [0.8, 9.95, 32.74], [-2.35, 5.84, 30.8], [2.39, 8.64, 30.37], [0.81, 10.47, 28.33], [-2.37, 7.24, 27.94], [-2.38, 3.09, 25.83], [-3.91, 5.82, 25.46], [-2.38, 7.69, 23.13], [-2.38, 4.37, 22.95], [-0.77, 7.22, 33.05], [-0.78, 3.93, 32.74], [0.82, 5.84, 30.8], [0.8, 2.61, 30.37], [-0.78, 4.45, 28.33], [0.8, 7.24, 27.94], [0.85, 2.98, 25.87], [-0.84, 5.82, 25.46], [0.83, 7.65, 23.54], [0.87, 4.46, 23.27], [2.41, 7.22, 33.05], [2.39, 3.93, 32.74], [4.0, 5.84, 30.8], [-0.78, 8.64, 30.37], [2.4, 4.45, 28.33], [-0.78, 1.22, 27.94], [-0.84, 9.0, 25.87], [2.39, 5.86, 25.63], [-0.82, 1.63, 23.55], [-0.86, 10.47, 23.28]], "relaxed_positions_A": [[-2.38, 6.02, 7.27], [-2.38, 9.03, 7.51], [0.0, 1.47, 8.15], [0.0, 4.55, 8.15], [-2.38, 7.5, 9.9], [2.38, 4.54, 9.9], [4.76, 6.02, 10.7], [-0.0, 3.01, 10.76], [-2.38, 6.02, 12.48], [2.38, 3.01, 12.51], [0.0, 1.5, 13.35], [0.0, 4.52, 13.35], [-2.38, 7.53, 15.04], [2.38, 4.52, 15.04], [0.0, 0.0, 15.89], [0.0, 3.01, 15.91], [-2.38, 6.03, 17.61], [2.38, 3.03, 17.63], [-0.08, 1.5, 18.55], [0.09, 4.5, 18.58], [-2.38, 7.54, 20.05], [2.38, 4.38, 20.59], [-4.5, 6.04, 21.18], [-0.12, 2.95, 21.01], [2.38, 6.02, 7.27], [-2.38, 3.01, 7.51], [0.0, 7.49, 8.15], [0.0, 10.57, 8.15], [2.38, 7.5, 9.9], [-2.38, 4.54, 9.9], [-0.0, 6.02, 10.7], [-0.0, 9.03, 10.76], [2.38, 6.02, 12.48], [-2.38, 3.01, 12.51], [0.0, 7.53, 13.35], [0.0, 10.54, 13.35], [2.38, 7.53, 15.04], [-2.38, 4.52, 15.04], [0.0, 6.02, 15.89], [0.0, 9.03, 15.91], [2.38, 6.01, 17.79], [2.38, 9.02, 17.62], [0.08, 7.52, 18.54], [-0.08, 10.52, 18.58], [2.38, 7.16, 21.0], [-2.38, 4.54, 20.01], [-0.26, 6.04, 21.18], [0.12, 8.97, 21.01], [0.81, 1.14, 33.1], [0.8, 9.9, 32.79], [-2.36, 5.79, 30.86], [2.39, 8.58, 30.43], [0.8, 10.41, 28.38], [-2.38, 7.18, 27.99], [-2.38, 3.06, 25.89], [-3.92, 5.79, 25.49], [-2.38, 7.71, 23.05], [-2.38, 4.4, 22.96], [-0.78, 7.17, 33.1], [-0.79, 3.87, 32.79], [0.82, 5.79, 30.86], [0.8, 2.56, 30.43], [-0.79, 4.39, 28.38], [0.8, 7.18, 27.99], [0.85, 2.94, 25.96], [-0.84, 5.79, 25.49], [0.84, 7.65, 23.61], [0.89, 4.44, 23.36], [2.4, 7.17, 33.1], [2.38, 3.87, 32.79], [3.99, 5.79, 30.86], [-0.79, 8.58, 30.43], [2.39, 4.39, 28.38], [-0.79, 1.16, 27.99], [-0.84, 8.97, 25.96], [2.38, 5.84, 25.68], [-0.83, 1.63, 23.61], [-0.89, 10.46, 23.36]], "largest_force_eV_per_A": 0.026}, "run_times": ["structure search with the learned potential PET-MAD and D3 (78 atoms): 91 s on 16 vCPUs (AMD EPYC).", "r²SCAN+rVV10 relaxation of a slab in our DFT code, 3 runs (30 to 78 atoms): 99 to 111 s each on 16 vCPUs (AMD EPYC, Intel Xeon).", "r²SCAN+rVV10 single point of a slab in our DFT code, 3 runs (30 to 78 atoms): 35 to 340 s each on 16 vCPUs (Intel Xeon)."]}